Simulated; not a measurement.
{"formula": "AmAgZnP2", "space_group": "P3m1", "property": "orbital make-up of the electronic states", "method": {"name": "r²SCAN, with Löwdin's projections of the states", "program": "our DFT code", "known_error": "In our tests on 61 crystals, our DFT code and VASP agreed within 0.05 eV on a centre and 1 point on a share nine times in ten, but another choice of orbitals often changes a share by 10 to 60% of itself, and typically moves a centre by 0.1 eV, or by 0.3 for an early metal's d and 0.7 for a metal's p."}, "notes": ["Our DFT code projects the states on free atoms' orbitals, made orthogonal by Löwdin's method, and our own script averages over energy, so counts and shares are approximate.", "A shell's centre is the mean energy of the middle 80% of its filled states, over all its element's atoms, and its marks are the means around their 10% and 90% points. Its count includes its share of the bonds, so a formally empty shell has one too.", "In our tests against measurement (in arXiv:1505.05245 and arXiv:2007.11150), r²SCAN put the d states of Zn and Cd 1.6 to 3.2 eV too high.", "Energies are from the Fermi level, and states are counted down to −12 eV, or −17 for Am 6d, Zn 3d and P 3p. A shell may have gaps between its marks, so its centre is a mean and needn't be a level. Weight in a distant band can pull a mark far out, and the centre too.", "In reality the 5f states of Am are much changed by spin–orbit coupling and by correlation, which are left out, so their figures are only a rough guide.", "Densities of states are of both spins, and are converged to about 5%, except beside narrow peaks and in dips. Those at the Fermi level are averaged over about 0.1 eV, so beside a steep edge they take in its tail.", "The rest of the states lies in shells that aren't named, such as most elements' outer s, or in no orbital, as between the atoms. Most metals' empty p shells aren't projected on, so their neighbours' counts and shares take in part of that weight.", "The d shell of Am is wide enough to take in part of the neighbours' states, so its weight in the filled states and at the Fermi level can be too high.", "The remaining notes are on the crystal's structure and ground state.", "Nearly all the compounds of Am from which the hull is built are copies of like elements' compounds, so a missing competing phase is likelier than usual.", "A partly filled 5f shell has several states in r²SCAN, and a calculation can end in one that is up to 0.1 eV per atom above the lowest, with another gap and another ranking of the magnetic orders. In our tests, r²SCAN's volumes for metals with moments on americium ran from 4 to 15% too large. In our tests against measurement, r²SCAN bound trivalent americium too weakly, by about 0.8 eV for each Am atom, and tetravalent by 0.4. So it can make americium divalent where it really isn't.", "The ground state's moments on americium are the spins alone, without the orbital moments that spin–orbit coupling brings. In trivalent americium, the usual kind, the orbital moment cancels the spin, so americium may really have no moment.", "DFT can miss strong correlation in the 5f bands of americium, so the real states at the Fermi level may be quite different.", "r²SCAN can give a metal moments that are too large, or that the real one lacks, and can choose the wrong order."], "caution": "The crystal's structure or ground state is in some doubt; see the notes after the results.", "values": {"filled_shells": {"Am 6d": {"electrons_per_atom": 2.2, "centre_eV": null, "lower_mark_eV": null, "upper_mark_eV": -0.9}, "Am 5f": {"electrons_per_atom": 6.6, "centre_eV": -0.62, "lower_mark_eV": -1.4, "upper_mark_eV": -0.3}, "Ag 4d": {"electrons_per_atom": 9.8, "centre_eV": -4.91, "lower_mark_eV": -5.8, "upper_mark_eV": -2.8}, "Zn 3d": {"electrons_per_atom": 10.0, "centre_eV": -7.46, "lower_mark_eV": -7.6, "upper_mark_eV": -7.1}, "P 3p": {"electrons_per_atom": 4.0, "centre_eV": -2.93, "lower_mark_eV": -5.8, "upper_mark_eV": -0.9}}, "states_at_the_fermi_level_per_eV_per_atom": 0.48, "mean_states_per_eV_per_atom_in_ranges_from_the_fermi_level": {"−1.5 to 0 eV": 1.2, "−0.3 to 0 eV": 0.69, "0 to 0.3 eV": 0.36, "0 to 1.5 eV": 0.15}, "shares_at_the_fermi_level_percent": {"Am 5f": 55, "P 3p": 26, "Am 6d": 8, "Ag 4d": 4, "the rest": 6}, "states_at_the_fermi_level_per_eV_per_atom_of_its_element": {"Am 6d": 0.2, "Am 5f": 1.31, "Ag 4d": 0.11, "Zn 3d": 0.008, "P 3p": 0.31}}, "structure": {"cell": {"a": 4.109, "c": 6.743}, "sites": [["Am", "1a", 0, 0, 0], ["Ag", "1b", "1/3", "2/3", 0.3626], ["Zn", "1c", "2/3", "1/3", 0.6183], ["P", "1b", "1/3", "2/3", 0.7456], ["P", "1c", "2/3", "1/3", 0.2377]], "relaxed_in": "r²SCAN", "starting_structure": "a guess, made by putting other elements into another crystal's structure, with its cell estimated from like compounds, by learned potentials and a fit to DFT's volumes"}, "ground_state": {"method": "r²SCAN", "program": "our DFT code", "energy_above_hull_meV_per_atom": 28, "magnetic_order": "ferromagnetic", "kind_of_order_is_decided_in_this_method": false}, "notes_on_the_results": {"notes": ["Part of Am 6d lies far down, among the s bands, which pull its lower mark down to −10.8 eV, and can pull its centre too, which comes out at −4.17 eV, so neither is given as a value.", "Within 1.5 eV of the Fermi level the density of states, per eV and atom and averaged over about 0.1 eV, is highest (3.35) at −0.60 eV. It stays above half of that from −0.72 to −0.43 eV. Within 1.5 eV of the Fermi level it is lowest (0.027) at +1.15 eV.", "The remaining notes are on the crystal's structure and ground state.", "The magnetic order is undecided, since the lowest states are too close to rank with confidence."]}, "run_times": {"this_property": ["Our DFT code, r²SCAN single point with density of states (5 atoms, 600 k-points, 3,240-point k-mesh for the density of states, spin-polarised): 2.4 min on 16 vCPUs (Intel Xeon)."]}}